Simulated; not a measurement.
{"material": "amorphous Zn₈₀Hf₂₀ oxide", "nominal_atomic_percent": {"Hf": 9.09, "O": 54.55, "Zn": 36.36}, "how_its_cells_were_made": "The learned potential PET-MAD-S 1.6 cooled 6 melts of about 99 atoms (starting temperature 3500 to 4100 K) at 78 to 91 K/ps, with its pressure corrected to DFT's, to 45% of their starting temperature, and then to 300 K in a few ps. VASP, in r²SCAN+rVV10 without spin, then relaxed each glass's atoms and volume at 0 K. Springs kept the hot anions from pairing. So fast a quench leaves more disorder than a real glass has, and the composition may really crystallise or unmix.", "cell": "Number 2 of 6. One cell's values scatter about the glass's.", "atoms_in_the_cell": {"Hf": 9, "O": 54, "Zn": 36}, "structure": {"method": "A learned potential's quench, last relaxed in r²SCAN+rVV10 by our DFT code.", "cubic_cell_side_angstrom": 10.768, "positions_angstrom": {"Hf": [[9.43, 9.72, 5.54], [4.36, 1.03, 4.12], [8.35, 2.75, 8.8], [1.27, 0.06, 4.69], [2.0, 6.39, 2.64], [6.69, 9.82, 1.24], [2.82, 9.36, 1.66], [6.72, 1.24, 6.45], [1.57, 2.24, 2.29]], "O": [[5.67, 10.31, 5.76], [2.64, 0.22, 2.99], [3.75, 7.7, 5.74], [7.17, 3.03, 2.75], [4.58, 9.66, 8.62], [5.59, 7.15, 7.72], [10.56, 4.12, 5.38], [5.25, 6.6, 10.62], [4.98, 3.81, 0.46], [6.36, 8.14, 2.73], [0.11, 6.21, 1.87], [1.77, 9.59, 0.07], [0.98, 5.53, 7.44], [3.59, 4.87, 6.21], [5.86, 0.71, 0.3], [7.14, 9.15, 10.14], [8.23, 0.4, 1.7], [0.29, 0.7, 1.44], [10.09, 3.61, 8.55], [7.97, 5.74, 0.87], [0.73, 1.86, 4.07], [3.65, 2.53, 3.1], [5.6, 2.36, 5.13], [8.06, 2.88, 0.05], [1.26, 6.17, 4.53], [0.71, 9.18, 5.99], [2.12, 8.37, 3.31], [10.39, 9.95, 3.81], [2.85, 2.95, 8.33], [5.86, 0.1, 3.11], [10.39, 3.31, 1.69], [1.9, 4.98, 10.12], [10.61, 0.73, 6.17], [6.3, 5.39, 5.45], [2.77, 7.38, 8.79], [4.99, 1.67, 7.63], [2.05, 4.33, 2.24], [9.18, 9.51, 7.63], [10.17, 7.3, 9.6], [8.73, 8.54, 1.54], [2.82, 7.31, 1.08], [8.13, 0.52, 5.06], [3.03, 0.63, 5.62], [8.53, 6.24, 7.06], [2.28, 2.08, 0.38], [6.9, 4.23, 8.77], [4.68, 9.22, 1.1], [8.48, 5.53, 3.63], [8.13, 2.74, 6.63], [7.31, 0.94, 8.39], [4.16, 5.91, 3.01], [8.04, 8.4, 5.03], [9.77, 0.93, 9.53], [1.79, 0.12, 8.54]], "Zn": [[9.89, 4.92, 7.06], [7.88, 6.99, 2.47], [3.46, 3.19, 10.18], [4.59, 6.11, 4.88], [8.39, 10.3, 9.31], [5.66, 8.11, 9.43], [2.73, 9.28, 9.18], [5.48, 0.51, 9.24], [4.88, 8.91, 6.82], [3.38, 6.25, 10.32], [1.67, 4.76, 5.8], [1.87, 7.9, 5.27], [3.08, 1.07, 7.53], [1.01, 6.65, 9.0], [9.49, 1.67, 0.73], [3.69, 6.5, 7.37], [6.44, 9.27, 4.31], [9.12, 7.68, 8.12], [7.92, 6.52, 5.21], [8.56, 4.13, 1.75], [7.6, 1.21, 3.33], [4.1, 4.14, 2.18], [6.5, 5.09, 10.49], [9.88, 2.37, 5.56], [6.67, 5.57, 7.45], [9.55, 7.06, 0.57], [10.35, 5.27, 3.78], [9.9, 9.98, 1.98], [1.16, 0.65, 10.39], [6.7, 3.91, 4.35], [4.34, 3.36, 7.03], [4.96, 7.23, 1.71], [0.65, 4.61, 0.74], [1.22, 3.86, 8.57], [10.75, 0.05, 7.97], [6.33, 2.41, 0.94]]}}, "density": {"method": "The volume that VASP's r²SCAN+rVV10 gave after the learned potential's quench.", "known_error": "It was 4% from the measured density (root mean square) in 45 oxide glasses and dense films.", "g_per_cm3": 6.42}, "thermal_conductivity": {"method": "Calculated by the harmonic theory of Allen and Feldman, in r²SCAN+rVV10 without spin, by our plane-wave PAW DFT code. That relaxed the cell's atoms again at its volume, to 0.003 eV/Å, and found its force constants by perturbation theory, at 500 eV and Γ. They were interpolated to 4×4×4 wavevectors, with the long-ranged forces of the Born charges. A mode's diffusivity sums its couplings to the others by the heat flux, and we gave that sum's delta function a Gaussian's standard deviation of 0.93 meV, which is four spacings of the lower half of the modes. The modes have Bose–Einstein statistics, and the structure is frozen at every temperature. Anharmonicity, the long free paths of sound waves, any electrons' heat and a film's interfaces are left out.", "known_error": "It usually reads low, and it failed its check on films. For about 55 bulk oxide glasses at room temperature, it gave a median 0.8 of the measured value, and 0.65 to 1.1 for eight in ten. About a quarter of those were measured as diffusivities, which we multiplied by our own heat capacities. For 19 oxide and nitride films the median was 0.8 too, but that range was 0.5 to 1.6, and it predicted the changes between one laboratory's films no better than assuming none. In–Zn and In–Ga–Zn oxides read 0.45 to 0.75, and no oxide of Hf or Zr could be checked. Other temperatures are nearly unchecked, and the cold values can be much lower still, as Si₃N₄'s was at 100 K.", "at_300_k_w_per_m_k": 0.746, "along_x_y_and_z_at_300_k_w_per_m_k": [0.749, 0.758, 0.731], "by_temperature_w_per_m_k": {"100 K": 0.43, "150 K": 0.556, "200 K": 0.644, "250 K": 0.704, "300 K": 0.746, "400 K": 0.796, "500 K": 0.824, "600 K": 0.84}}, "dielectric_response": {"method": "Perturbation theory in r²SCAN+rVV10 by our DFT code, on a shifted 2×2×2 mesh, with the ions' part from the harmonic modes at Γ. One soft mode can dominate that part in a cell.", "known_error": "These weren't themselves checked against measurements. In 356 oxide cells both constants were a median 2% above those of a method in VASP, whose static constant erred by about 25% against measured oxides. That one was 1.6 to 1.8 times too high for five of nine films with much La or Zr, and only 0.4 to 0.6 of the four highest measured constants, those of Nb₂O₅, SrTa₂O₆, LaLuO₃ and a bismuth borate.", "electronic_dielectric_constant": 4.09, "static_dielectric_constant": 15.7, "mean_born_charges_e": {"Hf": 4.75, "O": -2.18, "Zn": 2.08}}, "run_times": ["r²SCAN+rVV10 relaxation, perturbation theory with a field and Allen–Feldman sums in our DFT code (99 atoms): 759 s on 16 vCPUs (AMD EPYC)."]}